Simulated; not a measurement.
{"step": "CH3CCH* → CH2CCH* + H*", "face": "Rh(211)", "about": "Part of a network of reactions for the thermal atomic layer deposition of Rh on itself. The slab was cut from the crystal at rev-vdW-DF2's lattice (a = 3.811 Å), and is 8.4 Å thick, with its lowest 50% of atoms held. It has (111) terraces three atoms wide, between (100) steps. In rev-vdW-DF2's tests of this slab with Cl, CO and an adatom, a finer k-mesh than the energies' moved an energy of adsorption by up to 0.02 eV (1.3%), a wider cell (where the site was the same) by 0.006 eV (0.4%), and more held layers by 0.03 eV (1.7%), where the percentages are of those energies' mean size. The clean slab has no moment in rev-vdW-DF2, but r²SCAN+rVV10 has a magnetic state that is 2 meV an atom lower, which isn't used.", "method": "Plane-wave PAW DFT in our DFT code. rev-vdW-DF2 made the structures and vibrations, from starts that learned potentials proposed, and r²SCAN+rVV10, optB88-vdW and RPBE are single points on those structures. optB88-vdW is close kin to rev-vdW-DF2, so their agreement shows little, and RPBE has no dispersion, so it binds large fragments too weakly. A star marks what is adsorbed. Each fragment is alone in its cell on a clean face, where a film that grows is crowded and rough. Energies are electronic, with no zero-point energy unless they say so. The slab is Rh72, with its lowest 36 atoms held, in a cell of 1.07 nm² by 25 Å, with a dipole correction. Its k-mesh is 2×2 shifted for structures and 3×3 for energies, which are extrapolated from a Gaussian smearing of 0.2 eV. Each energy had a search for lower electronic states. rev-vdW-DF2's also tested for a magnet, and the other methods have spin only where it found one. Wavenumbers are with the slab held still, so by the reduced mass the stretch of a bond to one of its atoms is too low, by up to about half where that atom is much the lighter. Reactants and products are each at their lowest found, and apart, from runs that aren't among those timed here. Free molecules and solids were relaxed in rev-vdW-DF2 too, in cells and meshes of their own, and each method has one cutoff for them and the slab. Atoms count as bonded within 1.22 times the sum of their covalent radii plus 0.1 Å, and hollows of different stacking aren't told apart.", "search": "The learned potential PET-MAD began 18 scans and 40 guesses with the bonds half made, and refined the lowest, which it also tried at 24 other places. Another learned potential climbed from 32 copies of the lowest tops. DFT tried 3 of the lowest paths, and a lower one may exist. Moves between sites and conformers are taken to be faster than the step. One calculator jumped between all these structures, which is the likely cause of any warning on its trajectory's energy.", "known_errors": ["Against 15 barriers of small molecules on Ru, Rh, Ir and NiAl, derived from measurements (three are those of functionals that match molecular beams, one of them RPBE), the mean absolute error was 0.41 eV (46% of the mean size) in rev-vdW-DF2, 0.50 (55%) in r²SCAN+rVV10, 0.35 (39%) in optB88-vdW and 0.16 (18%) in RPBE. On average rev-vdW-DF2 put the 7 from the gas 0.56 eV (77%) too low, the 5 splittings on the surface 0.29 eV (31%) too low and the 3 recombinations 0.28 eV (22%) too high. In rev-vdW-DF2, 29 differences between them of over 0.2 eV (0.87 on average) were 58% off, and 86% had the right sign. So rev-vdW-DF2 missed our pass mark (0.2 eV and 25%, with differences under 50% off and 85% right in sign). RPBE met it. Trends between faces are barely tested. No measured case had a halogen, a precursor or a large ligand, or was on Mo or a silicide.", "A random 162 steps were searched again on PET-MAD alone, about three times as hard and from another seed. In rev-vdW-DF2 its top was over 0.1 eV lower (about 14% of a typical barrier) in 24, and that much higher in 11. Only 10 of the lower ones were converged saddles that lead to the products, and those were at most 0.5 eV lower.", "As a test of the program alone, VASP made r²SCAN+rVV10 single points on the same structures for 1099 steps of smaller fragments without spin. Its barriers differed from our DFT code's by a mean 0.004 eV (0.6% of their mean size), and by at most 0.03."], "outcome": "The top is a saddle that was converged on DFT's forces, with a negative curvature along its mode. DFT relaxations from its two sides gave the structures before and after it. Those could stop at 0.05 eV/Å, so either may be a shelf and no true minimum.", "top_above_the_reactants_eV": {"rev-vdW-DF2": 0.57, "r²SCAN+rVV10": 0.56, "optB88-vdW": 0.66, "RPBE": 0.67, "range": "0.11 eV, 18% of their mean size (0.10 eV without RPBE)"}, "top_above_the_free_molecule_eV": {"rev-vdW-DF2": -2.53, "r²SCAN+rVV10": -2.91, "optB88-vdW": -2.29, "RPBE": -1.26, "range": "1.65 eV, 73% of their mean size (0.62 eV without RPBE)", "signs": "agree"}, "reaction_energy_eV": {"rev-vdW-DF2": -0.03, "r²SCAN+rVV10": -0.11, "optB88-vdW": 0.05, "RPBE": 0.1, "range": "0.21 eV, of values near zero (0.16 eV without RPBE)", "signs": "differ"}, "rates": {"about": "By transition-state theory, at kT/h over the highest in free energy of the top and the two sides, with no tunnelling, diffusion or count of equivalent paths. Where two fragments meet, a constant is per site, and is to be multiplied by both coverages. The adsorbate's atoms vibrate harmonically on a rigid slab, with imaginary modes and those under 50 cm⁻¹ raised to that, which understates the entropy of what is loosely bound.", "°C": [200, 300, 400], "forward": {"rev-vdW-DF2_zero_point_change_to_the_top_eV": -0.14, "rev-vdW-DF2_prefactor_over_the_top_at_300_°C_per_s": "2.5e+12", "log10_rate_constant_per_s": {"rev-vdW-DF2": [7.8, 8.6, 9.2], "r²SCAN+rVV10": [7.9, 8.7, 9.3], "optB88-vdW": [6.8, 7.8, 8.5], "RPBE": [6.7, 7.7, 8.4], "range": [1.2, 1.0, 0.9], "range_without_RPBE": [1.1, 0.9, 0.8]}}, "backward": {"rev-vdW-DF2_zero_point_change_to_the_top_eV": 0.01, "rev-vdW-DF2_prefactor_over_the_top_at_300_°C_per_s": "5.1e+12", "log10_rate_constant_per_s": {"rev-vdW-DF2": [6.2, 7.3, 8.1], "r²SCAN+rVV10": [5.4, 6.7, 7.6], "optB88-vdW": [6.0, 7.2, 8.0], "RPBE": [6.5, 7.6, 8.4], "range": [1.1, 0.9, 0.8], "range_without_RPBE": [0.8, 0.6, 0.5]}}, "from_the_gas": {"about": "Of an ideal gas that is trapped at every collision, and then either leaves or takes this step, on 15 sites a nm².", "collisions_per_site_and_s_at_10_Pa": [13000.0, 12000.0, 11000.0], "log10_chance_per_collision": {"rev-vdW-DF2": [0.0, 0.0, 0.0], "r²SCAN+rVV10": [0.0, 0.0, 0.0], "optB88-vdW": [0.0, 0.0, 0.0], "RPBE": [0.0, 0.0, 0.0], "range": [0.0, 0.0, 0.0], "range_without_RPBE": [0.0, 0.0, 0.0]}}}, "in_rev-vdW-DF2": {"apart": {"CH3CCH*": "C to 2 Rh (×2)", "CH2CCH*": "C to 2 Rh; C to 3 Rh; C to 1 Rh", "H*": "H to 2 Rh"}, "along_the_path": {"before": {"eV_against_the_top_on_the_structures_mesh": -0.57, "parting_C4–H6_Å": 1.1, "bonded": "C to 2 Rh (×2)"}, "top": {"eV_against_the_top_on_the_structures_mesh": 0.0, "parting_C4–H6_Å": 1.5, "bonded": "C to 2 Rh (×2); C to 1 Rh; H to 1 Rh"}, "after": {"eV_against_the_top_on_the_structures_mesh": -0.5, "parting_C4–H6_Å": 2.95, "bonded": "C to 2 Rh (×2); C to 1 Rh; H to 3 Rh"}}, "at_the_top": {"bonds_to_the_slab_Å": {"C1–Rh(s)": [2.04, 2.08], "C3–Rh(s)": [2.05, 2.08], "C4–Rh(s)": [2.25], "H6–Rh(s)": [1.74]}, "own_bonds_Å": {"C1–H2": 1.1, "C1–C3": 1.43, "C3–C4": 1.45, "C4–H5": 1.1, "C4–H7": 1.09}, "bader_charge_e": -0.32, "bader_charges_e": {"C1": -0.21, "H2": 0.06, "C3": -0.19, "C4": -0.07, "H5": 0.06, "H6": -0.04, "H7": 0.07}, "work_function_eV": {"clean": 5.15, "with_it": 4.7}, "d_band_centre_of_the_bonded_atoms_when_clean_eV": -1.73, "largest_move_of_a_slab_atom_Å": 0.12, "wavenumbers_cm-1": "838i 182 234 334 369 419 438 484 599 733 883 956 1009 1067 1091 1289 1396 1508 2966 2981 3064", "structure_Å": "C1 0.00 0.00 0.62; H2 -0.16 0.66 1.49; C3 1.09 -0.92 0.59; C4 1.66 -1.72 1.66; H5 1.15 -1.70 2.63; H6 1.69 -3.18 1.29; H7 2.75 -1.77 1.72; Rh(s) -0.23 0.68 -1.29; Rh(s) -1.66 -1.09 0.01; Rh(s) 1.87 -1.03 -1.30; Rh(s) 0.45 -2.84 0.12"}}, "notes": ["No barrier was sought between the gas and its adsorbed state."], "run_times": ["a search for a fragment's poses with the learned potential PET-MAD (79 atoms): 358 s on 16 vCPUs (AMD EPYC).", "a search for a step's saddles with the learned potential PET-MAD (79 atoms): 453 s on 16 vCPUs (AMD EPYC).", "rev-vdW-DF2 search for a saddle and its ends in our DFT code, with the learned potential PET-MAD choosing the steps (79 atoms): 2,062 s on 16 vCPUs (Intel Xeon).", "rev-vdW-DF2 relaxation of a slab in our DFT code (72 atoms): 34 s on 16 vCPUs (AMD EPYC).", "rev-vdW-DF2 single point on a slab in our DFT code, with a search for lower electronic states, 3 runs (72 to 79 atoms): 25 to 478 s each on 16 vCPUs (AMD EPYC, Intel Xeon).", "r²SCAN+rVV10 single point on a slab in our DFT code, with a search for lower electronic states, 2 runs (72 to 79 atoms): 122 to 189 s each on 16 vCPUs (AMD EPYC).", "optB88-vdW single point on a slab in our DFT code, with a search for lower electronic states, 2 runs (72 to 79 atoms): 38 to 104 s each on 16 vCPUs (AMD EPYC, Intel Xeon).", "RPBE single point on a slab in our DFT code, with a search for lower electronic states, 2 runs (72 to 79 atoms): 29 to 61 s each on 16 vCPUs (AMD EPYC).", "searches for saddles and their ends with a learned potential, and not DFT (79 atoms): 14 s on one shared H100.", "rev-vdW-DF2 force constants of an adsorbate by finite differences in our DFT code, 2 runs (79 atoms): 607 to 745 s each on 16 vCPUs (AMD EPYC, Intel Xeon)."]}